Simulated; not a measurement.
{"formula": "Sc2Ir4GaAl", "space_group": "P4/mmm", "property": "orbital make-up of the electronic states", "method": {"name": "r²SCAN, with Löwdin's projections of the states", "program": "our DFT code", "known_error": "In our tests on 61 crystals, our DFT code and VASP agreed within 0.05 eV on a centre and 1 point on a share nine times in ten, but another choice of orbitals often changes a share by 10 to 60% of itself, and typically moves a centre by 0.1 eV, or by 0.3 for an early metal's d and 0.7 for a metal's p."}, "notes": ["Our DFT code projects the states on free atoms' orbitals, made orthogonal by Löwdin's method, and our own script averages over energy, so counts and shares are approximate.", "A shell's centre is the mean energy of the middle 80% of its filled states, over all its element's atoms, and its marks are the means around their 10% and 90% points. Its count includes its share of the bonds, so a formally empty shell has one too.", "Energies are from the Fermi level, and states are counted down to −12 eV, or −17 for Sc 3d, Ga 4s, Ga 4p and Al 3p. A shell may have gaps between its marks, so its centre is a mean and needn't be a level. Weight in a distant band can pull a mark far out, and the centre too.", "Densities of states are of both spins, and are converged to about 5%, except beside narrow peaks and in dips. Those at the Fermi level are averaged over about 0.1 eV, so beside a steep edge they take in its tail.", "The rest of the states lies in shells that aren't named, such as most elements' outer s, or in no orbital, as between the atoms. Most metals' empty p shells aren't projected on, so their neighbours' counts and shares take in part of that weight.", "The d shell of Sc is wide enough to take in part of the neighbours' states, so its weight in the filled states and at the Fermi level can be too high.", "These states are calculated without spin–orbit coupling, which would split Ir 5d."], "values": {"filled_shells": {"Sc 3d": {"electrons_per_atom": 1.9, "centre_eV": -3.49, "lower_mark_eV": -6.4, "upper_mark_eV": -1.1}, "Ir 5d": {"electrons_per_atom": 8.1, "centre_eV": -3.46, "lower_mark_eV": -5.5, "upper_mark_eV": -1.9}, "Ga 4s": {"electrons_per_atom": 1.2, "centre_eV": -8.07, "lower_mark_eV": -9.7, "upper_mark_eV": -2.5}, "Ga 4p": {"electrons_per_atom": 2.4, "centre_eV": -4.53, "lower_mark_eV": -6.8, "upper_mark_eV": -1.5}, "Al 3p": {"electrons_per_atom": 2.3, "centre_eV": -4.48, "lower_mark_eV": -6.8, "upper_mark_eV": -1.4}}, "states_at_the_fermi_level_per_eV_per_atom": 0.071, "mean_states_per_eV_per_atom_in_ranges_from_the_fermi_level": {"−1.5 to 0 eV": 0.22, "−0.3 to 0 eV": 0.035, "0 to 0.3 eV": 0.13, "0 to 1.5 eV": 0.51}, "shares_at_the_fermi_level_percent": {"Ir 5d": 70, "Sc 3d": 16, "Ga 4p": 4, "Al 3p": 4, "the rest": 5}, "states_at_the_fermi_level_per_eV_per_atom_of_its_element": {"Sc 3d": 0.045, "Ir 5d": 0.1, "Ga 4s": 0.0, "Ga 4p": 0.025, "Al 3p": 0.023}}, "structure": {"cell": {"a": 4.389, "c": 6.208}, "sites": [["Sc", "1a", 0, 0, 0], ["Sc", "1d", 0.5, 0.5, 0.5], ["Ir", "4i", 0, 0.5, 0.2478], ["Ga", "1b", 0, 0, 0.5], ["Al", "1c", 0.5, 0.5, 0]], "relaxed_in": "r²SCAN", "starting_structure": "a calculated one from the Open Quantum Materials Database"}, "ground_state": {"method": "r²SCAN", "program": "our DFT code", "energy_above_hull_meV_per_atom": 0, "magnetic_order": "none"}, "notes_on_the_results": {"notes": ["Within 1.5 eV of the Fermi level the density of states, per eV and atom and averaged over about 0.1 eV, is highest (1.01) at +0.50 eV. It stays above half of that from +0.38 to +0.88 eV. Within 1.5 eV of the Fermi level it is lowest (0.032) at −0.15 eV."]}, "run_times": {"this_property": ["Our DFT code, r²SCAN single point with density of states (8 atoms, 384 k-points, 2,475-point k-mesh for the density of states): 14 s on 16 vCPUs (AMD EPYC)."]}}